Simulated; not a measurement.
{"formula": "Ba3(CN2)2", "space_group": "Immm", "property": "electric field gradients and quadrupole couplings", "method": {"name": "r²SCAN", "program": "dft", "known_error": "In our tests on 74 crystals, 83 quadrupole couplings of various elements lay typically 10% from the measured ones, and within 25% four times in five, though small ones can be far off."}, "notes": ["The gradients are for atoms at rest. Vzz is the tensor's principal value of largest size. A coupling is the size of eQVzz/h, for the isotope's tabulated quadrupole moment Q (Stone, IAEA, INDC(NDS)-0833, 2021). A site's number counts its element's sites in the structure's order."], "caution": "Some of these results are doubtful; see the notes after them.", "values": {"sites": {"Ba1": {"Vzz_1e21_V_per_m2": -6.15, "asymmetry": 0.35, "isotope": "137Ba", "quadrupole_coupling_size_MHz": 35.1, "highest_NQR_line_MHz": 17.9}, "Ba2": {"Vzz_1e21_V_per_m2": 6.11, "asymmetry": 0.61, "isotope": "137Ba", "quadrupole_coupling_size_MHz": 34.8, "highest_NQR_line_MHz": 18.5}, "C": {"Vzz_1e21_V_per_m2": -3.24, "asymmetry": 0.08}, "N": {"Vzz_1e21_V_per_m2": 1.61, "asymmetry": 0.93, "Vzz_axis": "at 25° to its shortest bond (to C)", "isotope": "14N", "quadrupole_coupling_size_MHz": 0.796, "highest_NQR_line_MHz": 0.781}}}, "structure": {"cell": {"a": 4.163, "b": 7.116, "c": 11.616}, "sites": [["Ba", "2a", 0, 0, 0], ["Ba", "4j", 0.5, 0, 0.3018], ["C", "4h", 0, 0.2282, 0.5], ["N", "8l", 0, 0.2455, 0.3932]], "relaxed_in": "r²SCAN", "starting_structure": "a calculated one from the Alexandria database"}, "ground_state": {"method": "r²SCAN", "program": "dft", "energy_above_hull_meV_per_atom": 37, "magnetic_order": "none"}, "notes_on_the_results": {"notes": ["By Löwdin's projections, N's p orbital along the axis of Vzz holds 1.30 electrons, and the two across it 1.37 each on average. These counts move charge from anions to cations, so they compare only between sites with like neighbours, and to about 0.03 electron. In our tests an imbalance of under 0.2 electron followed the gradient poorly.", "At Ba1, Ba2 and C, a coarser mesh of k-points may change the gradient by up to a quarter, or by 0.04 × 10²¹ V/m² where it is small.", "Where the asymmetry is near 1, Vzz's sign and axis say little.", "The remaining notes are on the crystal's structure and ground state.", "The ground state's bands, in r²SCAN, touch or overlap only slightly, and that functional can close a real gap."]}, "run_times": {"this_property": ["r²SCAN single point with electric field gradients, 2 runs (9 atoms): 8 s (1,080 k-points) and 9 s (2,304 k-points) on 16 vCPUs (AMD EPYC).", "r²SCAN single point (9 atoms, 540 k-points): 22 s on 4 vCPUs (AMD EPYC).", "Together these used 6.0 vCPU-minutes."]}}